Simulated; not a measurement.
{"what": "The passage of one Nb atom through monolayer 1H-MoS₂ with O in place of both S atoms of one column.", "series": ["Metals through monolayer 1H-MoS₂ with O in place of both S atoms of one column (the metal changes)", "Nb through openings in monolayer 1H-MoS₂ (the opening changes)"], "method": "Plane-wave PAW DFT in our DFT code, with a smooth cutoff about 540 eV, Gaussian smearing of 0.01 eV, a dipole correction and a search for lower electronic states at each minimum and top. Structures, and every value that names no other method, are from r²SCAN+rVV10 on Γ alone, at its own lattice constant. The values of HSE06+rVV10, rev-vdW-DF2, RPBE are single points at those structures, and not their own minima or saddles. HSE06's rVV10 has our DFT code's own fitted damping. RPBE has no dispersion. Each value under energies includes the change that r²SCAN+rVV10 gave on a Γ-centred 3×3 k-mesh. The periodic cell is neutral, with one guest, and the sheet free-standing, with no substrate, metal film or field. Energies are static, with no zero-point or thermal terms, and with collinear spin and no spin–orbit coupling.", "search": "The learned potential PET-MAD-S 1.6 proposed the structures: it dropped the atom on up to ten spots of each face (or of one, where they're alike) and put it at 16 random places in the sheet, all within 2.4 Å of the defect's middle, and relaxed 9 ways through, of which 1 had its minima relaxed in DFT. The minima and tops given here were then relaxed in r²SCAN+rVV10, with every atom free and the cell fixed, the tops by a climbing elastic band. The atom was also dropped into the widest channel in r²SCAN+rVV10 itself. The path is the lowest over all those hops, which may be joined through copies by symmetry. Hops that looked far lower than the highest weren't climbed. No path was tried on which the atom stays behind in place of one of the sheet's, so a lower route may exist.", "lab_check": "The barriers are unchecked, as we found no measured one for a metal's passage through a known opening. Against related measurements, mostly on supported sheets or bulk crystals, r²SCAN+rVV10 missed two of our marks. Taking a top under the free atom's energy plus 0.3 eV as passable, it gave 4 of 5 reported outcomes (3 of them inferred with DFT's help), but not the only one that was blocked, Au at bilayer silica. For K on graphene it gave a binding 46% (0.46 eV) stronger, and a height just over 7% lower, than those on graphite, against marks of 25% and 7%. It met our marks on 6 bond lengths in graphene's holes (1.2% off on average; 4 are EXAFS fits of N-doped carbon powders) and on adatoms' sites and magnetism (5 of 6 right, but not Co's site).", "known_errors": "The search can miss a lower path or minimum. A second one, with other random starts and twice the effort, moved 5 of 58 random cases' barriers by over 0.1 eV: one down by 0.4 eV (53%), and four up by 8 to 14%. Another learned potential led DFT to a barrier over 0.1 eV lower in 2 of 27 (by 4 to 5%), and to such a deeper minimum in 1 of 28 (by 7% of its binding). Cells about twice as large moved 10 barriers by 0.05 eV on average (1.5% of their mean, but 45% of the smallest), and their binding energies by up to 7%, though the cases that depend most on the k-mesh weren't among them. In 4 cases VASP, on the same structures, differed by up to 0.02 eV in the barrier (at most 8%) and up to 0.13 eV in the binding energy (29% of that one).", "definitions": "A minimum counts if the guest has pulled none of the sheet's atoms from its place and lies within 3.2 Å of the defect's axis, or else only where no other was found. A landing is the lowest such one that an atom dropped from that side relaxed into, which can lie within the sheet, or at which the proposed paths stopped at over 2.1 Å from the middle on that side, if the way from there has the same top. A barrier is the path's top over that landing, so it leaves out the energy to get away again afterwards. The binding energy is the free atom's and the empty sheet's, less that of the deepest minimum that counts, which needn't lie on the path. A height is over the sheet's middle plane, as that lies about the atom. The solid metal is bcc Nb.", "empty_sheet": {"cell": "Mo27S52O2", "unstrained_lattice_constant_A": 3.172, "faces_are_alike": true, "widest_straight_channel_radius_to_the_nuclei_A": 1.77, "cell_moment_muB": {"r²SCAN+rVV10": 0.0, "HSE06+rVV10": 0.0, "rev-vdW-DF2": 0.0, "RPBE": 0.0}, "highest_filled_and_lowest_empty_level_from_the_upper_vacuum_eV": {"r²SCAN+rVV10": [-6.11, -4.48], "HSE06+rVV10": [-6.43, -4.36]}, "about": "This is the lowest form that was found from starts near the plain cut. One whose atoms have hopped to other sites could be lower.", "largest_move_as_the_opening_relaxed_A": 0.16}, "free_atom_moment_muB": {"r²SCAN+rVV10": 5.0, "HSE06+rVV10": 5.0, "rev-vdW-DF2": 5.0, "RPBE": 5.0}, "outcome": "A trap lies on the path, out of which the atom has to climb about 3.5 eV in r²SCAN+rVV10, more than the barrier from above.", "energies": {"barrier_from_above_eV": {"r²SCAN+rVV10": 2.09, "HSE06+rVV10": 1.6, "rev-vdW-DF2": 2.02, "RPBE": 2.22}, "binding_energy_eV": {"HSE06+rVV10": 3.48, "rev-vdW-DF2": 3.76, "RPBE": 2.72}, "top_over_the_free_atom_eV": {"r²SCAN+rVV10": -1.21, "HSE06+rVV10": -1.88, "rev-vdW-DF2": -1.74, "RPBE": -0.5}, "top_over_the_solid_metal_eV": {"r²SCAN+rVV10": 5.55}, "deepest_minimum_over_an_adatom_on_the_perfect_sheet_eV": {"HSE06+rVV10": -0.79, "rev-vdW-DF2": -0.79, "RPBE": -0.56}, "top_over_an_adatom_on_the_perfect_sheet_eV": {"r²SCAN+rVV10": 1.45, "HSE06+rVV10": 0.81, "rev-vdW-DF2": 1.23, "RPBE": 1.66}}, "landing_from_above": {"height_A": 2.26, "nearest_neighbours_A": {"O": [1.85], "S": [2.45, 2.45], "Mo": [2.59]}, "guest_hirshfeld_moment_muB": 1.3, "guest_bader_charge_e": 1.37, "sheet_bonds_opened": ["Mo–O from 2.06 to 3.09 Å"], "largest_move_of_a_sheet_atom_A": 0.74, "cell_moment_muB": {"r²SCAN+rVV10": 1.0, "HSE06+rVV10": 1.0, "rev-vdW-DF2": 1.0, "RPBE": 1.0}, "highest_filled_and_lowest_empty_level_from_the_upper_vacuum_eV": {"r²SCAN+rVV10": [-4.53, -4.19], "HSE06+rVV10": [-4.75, -4.04]}}, "top_of_the_path": {"height_A": 0.84, "nearest_neighbours_A": {"O": [1.94, 2.05], "S": [2.46, 2.66], "Mo": [2.55, 2.56, 3.01, 3.04]}, "guest_hirshfeld_moment_muB": 0.16, "guest_bader_charge_e": 1.68, "sheet_bonds_opened": ["Mo–O from 2.06 to 4.31 Å", "Mo–O from 2.06 to 3.35 Å"], "sheet_bonds_made": ["Mo–S from 4.10 to 2.55 Å", "Mo–S from 4.10 to 2.65 Å"], "largest_move_of_a_sheet_atom_A": 1.56, "cell_moment_muB": {"r²SCAN+rVV10": 1.0, "HSE06+rVV10": 1.0, "rev-vdW-DF2": 1.0, "RPBE": 1.0}, "highest_filled_and_lowest_empty_level_from_the_upper_vacuum_eV": {"r²SCAN+rVV10": [-5.44, -5.01], "HSE06+rVV10": [-5.82, -4.9]}, "energy_of_bending_the_sheet_alone_eV": 7.53}, "lower_minimum_with_an_atom_of_the_sheet_out_of_its_place": {"height_A": 2.25, "from_the_axis_A": 0.69, "nearest_neighbours_A": {"O": [1.71], "S": [2.6, 2.6], "Mo": [2.74, 2.75, 3.2]}, "sheet_bonds_opened": ["Mo–O from 2.06 to 3.55 Å", "Mo–O from 2.06 to 4.04 Å", "Mo–O from 2.06 to 4.04 Å"]}, "path": {"about": "From above to below, in r²SCAN+rVV10, without the finer mesh. Energies count from the landing from above, and the images' include the smearing's entropy.", "steps": [{"minimum_eV": 0.0, "height_A": 2.26, "nearest_neighbours_A": {"O": [1.85], "S": [2.45, 2.45], "Mo": [2.59]}}, {"hop": "not climbed, as it looked far lower than the highest"}, {"minimum_eV": -1.47, "height_A": 2.25, "nearest_neighbours_A": {"O": [1.71], "S": [2.6, 2.6], "Mo": [2.74, 2.75, 3.2]}}, {"hop": "climbed", "top_eV": 2.05, "images_height_A": [2.25, 2.12, 1.31, 1.33, 1.33, 1.21, 0.84, 0.47, -0.0], "images_eV": [-1.47, -0.9, 0.02, 0.56, 1.18, 1.55, 2.05, 1.92, 1.76], "images_cell_moment_muB": [1.0, 1.0, 1.0, 1.0, 1.0, 1.0, 1.0, 1.0, 1.0]}, {"minimum_eV": 1.76, "height_A": -0.0, "nearest_neighbours_A": {"O": [2.02, 2.02], "Mo": [2.42, 2.6, 2.62, 3.14], "S": [2.57, 2.57, 2.62, 2.62]}}, {"hop": "a copy of another by symmetry", "top_eV": 2.05, "images_height_A": [0.0, -0.47, -0.84, -1.21, -1.33, -1.33, -1.31, -2.12, -2.25], "images_eV": [1.76, 1.92, 2.05, 1.55, 1.18, 0.56, 0.02, -0.9, -1.47], "images_cell_moment_muB": [1.0, 1.0, 1.0, 1.0, 1.0, 1.0, 1.0, 1.0, 1.0]}, {"minimum_eV": -1.47, "height_A": -2.25, "nearest_neighbours_A": {"O": [1.71], "S": [2.6, 2.6], "Mo": [2.74, 2.75, 3.2]}}, {"hop": "not climbed, as it looked far lower than the highest"}, {"minimum_eV": 0.0, "height_A": -2.26, "nearest_neighbours_A": {"O": [1.85], "S": [2.45, 2.45], "Mo": [2.59]}}], "crosses_this_far_from_the_axis_A": 1.4}, "structures": {"about": "Cartesian positions in Å, from r²SCAN+rVV10, of the guest and of 24 of the sheet's atoms about its way.", "cell": [[14.276, 8.242, 0.0], [-14.276, 8.242, 0.0], [0.0, 0.0, 17.0]], "empty": ["Mo 3.14 -1.81 0.00", "Mo 1.46 0.84 0.00", "S 3.10 0.01 1.55", "S 3.10 0.01 -1.55", "Mo -1.46 0.84 0.00", "O 0.00 0.00 1.17", "O 0.00 0.00 -1.17", "Mo -3.16 3.63 0.00", "S -1.56 2.68 1.55", "S -1.56 2.68 -1.55", "Mo 0.00 3.63 0.00", "S 1.56 2.68 1.55", "S 1.56 2.68 -1.55", "Mo -1.57 -4.55 0.00", "Mo -3.14 -1.81 0.00", "S -1.54 -2.69 1.55", "S -1.54 -2.69 -1.55", "Mo 0.00 -1.69 0.00", "S 1.54 -2.69 1.55", "S 1.54 -2.69 -1.55", "S -4.74 -2.74 1.56", "Mo -4.72 0.92 0.00", "S -3.10 0.01 1.55", "S -3.10 0.01 -1.55"], "landing_from_above": ["Nb -0.98 0.56 2.38", "Mo 3.17 -1.83 0.01", "Mo 1.53 0.85 0.10", "S 3.22 0.00 1.57", "S 3.09 0.02 -1.52", "Mo -1.73 1.00 -0.06", "O 0.49 -0.28 1.65", "O -0.06 0.03 -0.84", "Mo -3.18 3.68 -0.04", "S -1.60 2.80 1.60", "S -1.54 2.79 -1.61", "Mo 0.01 3.67 0.03", "S 1.58 2.70 1.61", "S 1.56 2.65 -1.49", "Mo -1.57 -4.56 0.03", "Mo -3.17 -1.84 0.03", "S -1.55 -2.72 1.61", "S -1.52 -2.67 -1.49", "Mo 0.03 -1.75 0.10", "S 1.61 -2.79 1.57", "S 1.52 -2.69 -1.52", "S -4.78 -2.76 1.56", "Mo -4.77 0.91 -0.05", "S -3.23 -0.02 1.60", "S -3.18 -0.06 -1.61"], "top_of_the_path": ["Nb -1.17 0.00 1.00", "Mo 3.28 -1.89 0.03", "Mo 1.65 0.80 0.18", "S 3.33 -0.05 1.62", "S 3.14 -0.03 -1.49", "Mo -2.82 1.62 -0.10", "O 0.63 -0.28 1.65", "O 0.01 -0.08 -0.67", "Mo -3.07 4.06 -0.06", "S -1.58 2.82 1.61", "S -1.55 2.90 -1.62", "Mo 0.05 3.65 0.04", "S 1.61 2.70 1.63", "S 1.54 2.59 -1.47", "Mo -1.53 -4.48 0.08", "Mo -3.29 -1.90 0.03", "S -1.51 -2.55 1.68", "S -1.44 -2.62 -1.40", "Mo 0.34 -1.89 0.19", "S 1.83 -2.88 1.68", "S 1.68 -2.75 -1.55", "S -4.88 -2.80 1.55", "Mo -5.11 0.71 -0.14", "S -3.56 -0.11 1.59", "S -3.32 -0.13 -1.62"]}, "run_times": ["relaxation with r²SCAN+rVV10 in our DFT code (3 atoms): 6 s on 8 vCPUs (AMD EPYC).", "starting structures, relaxed by the learned potential PET-MAD-S 1.6 (81 atoms): 46 s on 4 vCPUs (AMD EPYC).", "r²SCAN+rVV10 relaxations in our DFT code, with searches for lower electronic states, 10 runs (81 to 82 atoms): 117 to 1,454 s each on 16 vCPUs (AMD EPYC, Intel Xeon).", "a search for resting places and paths, by the learned potential PET-MAD-S 1.6 (82 atoms): 2,313 s on 8 vCPUs (AMD EPYC).", "r²SCAN+rVV10 climbing elastic band in our DFT code, with a search for lower electronic states at its top, 2 runs (82 atoms): 2,784 to 4,491 s each on 16 vCPUs (Intel Xeon).", "single points in our DFT code, with searches for lower electronic states, by r²SCAN+rVV10, rev-vdW-DF2, RPBE, 4 runs (1 to 82 atoms): 75 to 2,487 s each on 16 vCPUs (AMD EPYC, Intel Xeon).", "HSE06+rVV10 single point in our DFT code, started from r²SCAN+rVV10's, with searches for lower electronic states, 3 runs (1 to 82 atoms): 41 to 55 s each on one H100.", "single points in our DFT code, with searches for lower electronic states, by r²SCAN+rVV10 (81 atoms): 287 s on 16 vCPUs (Intel Xeon).", "HSE06+rVV10 single point in our DFT code, started from r²SCAN+rVV10's, with searches for lower electronic states (81 atoms): 44 s on one H200.", "r²SCAN+rVV10 relaxation of the solid metal in our DFT code (1 atoms): 9 s on 8 vCPUs (AMD EPYC)."]}